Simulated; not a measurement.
{"material": "amorphous La₀.₆Mg₀.₄O₀.₇₉N₀.₃₄ on GaN", "family": "amorphous insulators on GaN and silicon carbide", "design": {"channel": "GaN", "host": "La", "guest": "Mg", "share": 0.4, "nitrogen": 0.3}, "what": "band alignment of amorphous La₀.₆Mg₀.₄O₀.₇₉N₀.₃₄ on GaN(0001)", "method": "The line-up is the mean of 10 stacks in r²SCAN, and the insulator's edges are the median of 6 vibrating cells in dielectric-dependent PBE0. All were quenched with the learned potential PET-MAD. The channel's edges are HSE06's, with spin–orbit coupling. The code is our DFT code, but for the channel's lattice and spin–orbit shift and the permittivity, which are VASP's. The interfaces are abrupt, with no interlayer. A stack has a gap if r²SCAN gives it over 0.3 eV at its one k-point. The others are averaged in, and the barriers are unsound if they are the majority. The optical permittivity is from r²SCAN in VASP.", "check_against_measurements": {"summary": "Barriers for holes were compared with 18 photoemission values from three groups, mostly of simple oxides on GaN. A change of insulator within one group's values was 0.63 eV off, against 1.03 eV for predicting no change, but among the metal oxides alone it was hardly better than predicting no change. Barriers for electrons failed the same check (1.6 eV off, no better than no change), and oxynitrides, the interface's own dipole and the other properties are unchecked.", "properties": {"barrier for holes": {"bar": "missed, with an error in a change of 0.63 eV, where 0.5 was allowed and predicting no change gives 1.03", "least_change_taken_as_resolved": "0.65 eV"}}, "failed": {"barrier for electrons": "an error in a change of 1.63 eV, against a bar of 0.50 and 1.60 for predicting no change"}}, "known_limit": "Against 12 measured cases on GaN and SiC, ten of this method's conduction edges were within about 0.8 eV, as often high as low. MgO's was about 3 eV too low, and that of an oxide of Al and Ti 1.5 eV too high. So a change in the barrier for electrons between insulators was no better than predicting none.", "caveats": ["By our own rule, a cell is partly crystallised if its cations' strongest Bragg peak is over half a perfect crystal's. Glassy ones have 0.15 to 0.4 of it, and some lie between.", "The hybrid's gaps of these glasses can miss those of real films by about 2 eV either way. Silica's is 9.9 eV against a measured 8.9 (Afanas'ev and Stesmans, 2000), and MgO's barriers on GaN are 2.3 eV for holes and 0.1 for electrons, against a measured 1.2 and 2.8 (Supardan and colleagues, 2019)."], "against_photoemission": "This very pair wasn't compared. In the check's La₂O₃ on GaN, the barrier for holes is 0.97 eV below one group's measured value. Nitrogen moves the valence edge, and this design may miss by another amount.", "percent_of_stacks_with_a_gap": 100.0, "channel_gap_ev": 3.154, "values": {"electron_barrier_ev": 0.649, "hole_barrier_ev": -0.814, "insulator_gap_ev": 2.989, "density_g_cm3": 5.034, "optical_permittivity": 4.52}, "standard_errors_of_sampling": {"electron_barrier_ev": 0.115, "hole_barrier_ev": 0.108, "insulator_gap_ev": 0.081, "density_g_cm3": 0.017, "optical_permittivity": 0.022}, "partly_crystallised_but_counted_with_the_rest": {"stacks": "0 of 10", "cells_of_the_glass": "0 of 6"}, "definitions": "The barrier for holes is the channel's valence edge less the insulator's, and that for electrons is the insulator's conduction edge less the channel's. By our own rule, the glass's valence edge passes over one filled level for every 20 anions, which in oxides usually puts it 0.2 to 0.7 eV under the highest, and with nitrogen can put it further. Its conduction edge passes over up to as many empty levels that are spread over fewer than ten atoms.", "run_times": ["r²SCAN and HSE06 on the channel's crystal in our DFT code (4 atoms): 11 s on 16 vCPUs (Intel Xeon).", "melt, quench and vibrations of the glass with PET-MAD, 6 runs (100 atoms): 1,719 to 1,904 s each on 4 vCPUs (AMD EPYC).", "r²SCAN relaxation of the glass in our DFT code, 6 runs (100 atoms): 181 to 784 s each on 16 vCPUs (AMD EPYC, Intel Xeon).", "levels of the glass in our DFT code, once with HSE06 and twice with dielectric-dependent PBE0, 6 runs (100 atoms): 412 to 674 s each on 16 vCPUs (AMD EPYC, Intel Xeon).", "melt and quench of the insulator on the channel with PET-MAD, 10 runs (293 atoms): 895 to 1,845 s each on 16 vCPUs (AMD EPYC, Intel Xeon).", "r²SCAN relaxation of the stack in our DFT code, 10 runs (383 atoms): 543 to 1,106 s each on 16 vCPUs (AMD EPYC, Intel Xeon)."]}